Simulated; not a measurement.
{"formula": "CuMnOSe", "space_group": "P4/nmm", "property": "effective masses", "method": {"name": "r²SCAN without spin–orbit coupling or phonons, as the bare bands' conductivity masses, averaged over each edge's carriers at 300 K", "program": "The DFT code and BoltzTraP2 26.3.1", "known_error": "Our tests don't cover masses that fail their checks, or that are from a gap under 0.1 eV."}, "notes": ["Carrier masses, by BoltzTraP2 on the DFT code's bands in r²SCAN without spin–orbit coupling, whose gap is 0.06 eV. They are averaged over the carriers in all of a band edge's valleys at 300 K, with one relaxation time. The figures in these notes are only a guide, and aren't given as values.", "Values are capped at 50 mₑ. A heavier mass is only rough, and the interpolation's noise can make it far too light.", "The remaining notes are on the crystal's structure and ground state.", "r²SCAN can choose the wrong magnetic order, or give one to a crystal that really has none."], "caution": "Some of these results are doubtful; see the notes after them.", "structure": {"origin_choice": 2, "cell": {"a": 3.805, "c": 9.525}, "sites": [["Cu", "2c", 0.25, 0.25, 0.0268], ["Mn", "2c", 0.25, 0.25, 0.6172], ["O", "2a", 0.75, 0.25, 0], ["Se", "2c", 0.25, 0.25, 0.3435]], "relaxed_in": "r²SCAN", "starting_structure": "a calculated one from the Open Quantum Materials Database"}, "values": {"electron_mass_mₑ": null, "hole_mass_mₑ": null}, "ground_state": {"method": "r²SCAN", "program": "dft", "energy_above_hull_meV_per_atom": 424, "magnetic_order": "antiferromagnetic"}, "notes_on_the_results": {"notes": ["Electrons: 0.67 mₑ in the ab plane and 8.86 along c, with a harmonic mean of 0.96. Their density-of-states mass, with all bands and valleys, is 2.01 mₑ. Two bands of one spin meet at the edge, to within 5 meV.", "Holes: 0.26 mₑ in the ab plane and over 2000 along c, with a harmonic mean of 0.39. Their density-of-states mass, with all bands and valleys, is 1.79 mₑ. At the edge's own wavevector, the next band of its spin lies 0.05 eV lower. Among the states within 0.1 eV of the edge, that vertical distance falls to zero.", "The magnetic cell is twice as large as the crystal's primitive cell. That folds the bands, so the next band can be the same one, brought from another wavevector.", "With a gap under 0.1 eV the masses are unsure, since a slight error in the levels could close it, or change a light mass greatly.", "The remaining notes are on the crystal's structure and ground state.", "In its magnetic order, a distortion strains the crystal by up to 0.3%, which is averaged out in the structure that is given.", "Without a U, the gap in r²SCAN of a compound with moments on an open d shell can be several times too narrow."]}, "run_times": {"this_property": ["r²SCAN single point with band energies, 7 runs (16 atoms, 336 k-points, spin-polarised): from 18 s (bands at 1 k-point) to 56 s (bands at 320 k-points) on 16 vCPUs (AMD EPYC), summing to 4.8 min.", "BoltzTraP2, band interpolation and Boltzmann transport (16 atoms, 8 bands, 647 irreducible k-points): 18 s on 4 vCPUs (AMD EPYC).", "Together these used 79 vCPU-minutes."]}}